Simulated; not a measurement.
{"material": "amorphous As₂₉Se₃₈Te₃₃", "nominal_atomic_percent": {"As": 29.0, "Se": 38.0, "Te": 33.0}, "how_its_cells_were_made": "A learned potential (a NEP) cooled 6 melts of about 100 atoms (starting temperature 1200 K) at 0.7 K/ps, under 0.3 GPa, and another, PET-MAD, annealed them. VASP, in r²SCAN+rVV10 without spin, then relaxed each glass's atoms and volume at 0 K. The melts were cooled under a load, which was chosen to bring six trial glasses near their measured densities. So fast a quench leaves more disorder than a real glass has, and the composition may really crystallise or unmix.", "cell": "Number 5 of 6. One cell's values scatter about the glass's.", "atoms_in_the_cell": {"As": 28, "Se": 37, "Te": 32}, "structure": {"method": "A learned potential's quench, last relaxed in r²SCAN+rVV10 by our DFT code.", "cubic_cell_side_angstrom": 14.41, "positions_angstrom": {"As": [[9.64, 7.44, 5.48], [10.07, 10.58, 7.5], [1.96, 12.61, 11.95], [4.28, 12.8, 8.9], [10.82, 2.47, 11.12], [8.79, 5.07, 13.1], [0.82, 10.19, 14.37], [0.52, 5.25, 8.86], [4.9, 14.3, 0.97], [2.95, 4.73, 11.39], [6.25, 1.3, 7.95], [0.22, 8.63, 6.46], [5.93, 5.88, 4.86], [12.49, 11.65, 1.65], [3.54, 3.08, 8.5], [10.51, 12.84, 13.68], [0.54, 7.28, 10.24], [6.73, 7.76, 9.47], [1.35, 0.36, 0.23], [0.82, 10.96, 3.59], [5.74, 10.35, 6.64], [1.16, 5.98, 4.5], [10.33, 2.88, 3.47], [9.85, 9.27, 3.74], [7.5, 8.7, 3.07], [5.63, 7.28, 0.48], [7.68, 4.77, 10.9], [3.65, 2.88, 0.06]], "Se": [[5.19, 0.38, 3.36], [4.95, 1.75, 9.96], [2.05, 2.18, 1.74], [4.0, 9.01, 0.34], [6.87, 4.59, 6.68], [10.07, 11.55, 1.33], [1.61, 10.24, 12.1], [8.63, 2.76, 10.07], [0.39, 9.21, 8.8], [2.94, 7.05, 10.67], [4.44, 9.46, 4.82], [0.78, 7.73, 14.34], [7.77, 5.64, 3.3], [2.94, 12.94, 0.85], [10.28, 3.22, 13.39], [2.75, 5.05, 13.79], [1.8, 3.76, 5.14], [12.96, 10.74, 13.88], [8.8, 6.57, 9.7], [1.04, 10.88, 5.98], [0.6, 4.19, 11.05], [13.11, 9.84, 3.19], [11.64, 4.75, 11.07], [11.1, 8.46, 7.09], [6.0, 7.08, 12.52], [6.75, 3.95, 14.02], [12.28, 11.71, 7.49], [13.18, 2.45, 3.3], [4.24, 10.39, 8.54], [6.5, 13.33, 7.93], [2.57, 1.43, 12.82], [9.11, 10.97, 5.28], [4.24, 1.76, 6.61], [11.82, 0.2, 0.24], [6.99, 8.31, 7.13], [7.78, 8.49, 0.74], [2.18, 7.24, 6.33]], "Te": [[9.54, 0.15, 6.93], [7.63, 3.06, 3.53], [10.46, 3.43, 6.02], [11.77, 6.24, 1.7], [5.27, 9.7, 12.34], [13.26, 0.5, 12.48], [14.34, 13.56, 3.33], [6.0, 10.88, 3.32], [7.68, 1.97, 0.84], [12.15, 12.95, 9.98], [0.72, 1.12, 9.76], [12.28, 5.35, 8.68], [4.65, 12.68, 11.57], [11.76, 13.6, 5.28], [9.46, 9.8, 12.15], [3.85, 13.08, 4.65], [3.04, 6.25, 2.62], [1.58, 0.07, 5.4], [7.43, 10.24, 10.33], [4.92, 5.36, 8.14], [9.44, 13.54, 9.57], [11.64, 9.89, 10.52], [11.65, 5.8, 5.01], [13.79, 3.09, 5.78], [13.81, 4.31, 1.65], [12.64, 1.19, 8.56], [9.9, 0.29, 3.43], [4.47, 4.1, 3.56], [1.13, 12.77, 9.45], [6.58, 12.31, 0.5], [8.06, 13.88, 13.11], [12.86, 6.99, 13.66]]}}, "density": {"method": "The volume that VASP's r²SCAN+rVV10 gave after the learned potential's quench.", "known_error": "It was about 4% under the measured density in 32 chalcogenide glasses and films.", "g_per_cm3": 5.05}, "thermal_conductivity": {"method": "Calculated by the harmonic theory of Allen and Feldman, in r²SCAN+rVV10 without spin, by our plane-wave PAW DFT code. That relaxed the cell's atoms again at its volume, to 0.003 eV/Å, and found its force constants by perturbation theory, at 300 eV and Γ. They were interpolated to 4×4×4 wavevectors. The long-ranged forces of the Born charges are left out in this cell, and the levels there are smeared by 0.05 eV. A mode's diffusivity sums its couplings to the others by the heat flux, and we gave that sum's delta function a Gaussian's standard deviation of 0.33 meV, which is four spacings of the lower half of the modes. The modes have Bose–Einstein statistics, and the structure is frozen at every temperature. Anharmonicity, the long free paths of sound waves, any electrons' heat and a film's interfaces are left out.", "known_error": "It usually reads low, and it failed its check on changes. For about 35 chalcogenide glasses and films at room temperature, it gave a median of about 0.75 of the measured value, and 0.6 to 1.15 for eight in ten. Most bulk selenides read about 0.7, as did Ge₂Sb₂Te₅, the best-measured film, while one laboratory's films and two Te-rich glasses mostly read high. It followed the changes among bulk Ge–Ga–Se glasses, but among like tellurides it did worse than assuming none. Other temperatures are unchecked, and many such glasses soften or crystallise below 600 K.", "at_300_k_w_per_m_k": 0.14, "along_x_y_and_z_at_300_k_w_per_m_k": [0.139, 0.143, 0.139], "by_temperature_w_per_m_k": {"100 K": 0.131, "150 K": 0.136, "200 K": 0.138, "250 K": 0.139, "300 K": 0.14, "400 K": 0.141, "500 K": 0.141, "600 K": 0.141}, "notes_on_the_results": {"cautions": ["Its response to a field was very uneven, or off by over 10% by the program's estimate, so it was run again without the field."]}}, "run_times": ["r²SCAN+rVV10 relaxation, perturbation theory with a field and Allen–Feldman sums in our DFT code (97 atoms): 1,251 s on 16 vCPUs (AMD EPYC).", "r²SCAN+rVV10 relaxation, perturbation theory and Allen–Feldman sums in our DFT code (97 atoms): 926 s on 16 vCPUs (AMD EPYC)."]}